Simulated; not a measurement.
{"formula": "Cu(C8H5O2N4)(N3)", "space_group": "P-1", "property": "a calculation that gave no result", "of": {"calculation": "magnetocrystalline anisotropy", "settings": {"functional": "r2SCAN", "self-consistent": false}}, "method": {"name": "magnetocrystalline anisotropy, for the crystal as relaxed in r²SCAN+rVV10", "program": "dft"}, "notes": ["The remaining notes are on the crystal's structure and ground state.", "r²SCAN makes azides too stable beside N₂. So an azide can seem stable though the real one would release energy by giving off N₂.", "Without a U, the gap in r²SCAN+rVV10 of a compound with moments on an open d shell can be several times too narrow.", "r²SCAN+rVV10 can choose the wrong magnetic order, or give one to a crystal that really has none."], "caution": "The crystal's structure or ground state is in some doubt; see the notes after the results.", "structure": {"cell": {"a": 6.755, "b": 7.677, "c": 11.255, "alpha": 97.15, "beta": 106.22, "gamma": 113.14}, "sites": [["Cu", "1a", 0, 0, 0], ["Cu", "1d", 0.5, 0, 0], ["C", "2i", 0.0005, 0.1591, 0.3705], ["C", "2i", 0.0098, 0.3203, 0.5716], ["C", "2i", 0.1101, 0.7838, 0.5561], ["C", "2i", 0.1209, 0.9321, 0.7707], ["C", "2i", 0.2311, 0.1999, 0.428], ["C", "2i", 0.2421, 0.3661, 0.6257], ["C", "2i", 0.3001, 0.5416, 0.8456], ["C", "2i", 0.3536, 0.3039, 0.5556], ["O", "2i", 0.0209, 0.9988, 0.829], ["O", "2i", 0.3127, 0.9302, 0.8197], ["N", "2i", 0.2164, 0.88, 0.0418], ["N", "2i", 0.2377, 0.8215, 0.1369], ["N", "2i", 0.2568, 0.7641, 0.2265], ["N", "2i", 0.3337, 0.3125, 0.0888], ["N", "2i", 0.3706, 0.4855, 0.7535], ["N", "2i", 0.3963, 0.4191, 0.2025], ["N", "2i", 0.4825, 0.6682, 0.9446], ["H", "2i", 0.0752, 0.6316, 0.3728], ["H", "2i", 0.1224, 0.4901, 0.8377], ["H", "2i", 0.29, 0.8183, 0.6011], ["H", "2i", 0.3132, 0.1512, 0.3704], ["H", "2i", 0.4672, 0.6617, 0.3986]], "relaxed_in": "r²SCAN+rVV10", "starting_structure": "a measured one from the Crystallography Open Database"}, "ground_state": {"method": "r²SCAN+rVV10", "program": "dft", "energy_above_hull_meV_per_atom": 350, "magnetic_order": "ferromagnetic", "kind_of_order_is_decided_in_this_method": false}, "notes_on_the_results": {"notes": ["The anisotropy is not settled, since second variation couldn't be solved, and self-consistent runs alone aren't made for an order of so low a symmetry. The finest k-mesh has 18 points, with a smearing of 0.05 eV.", "The remaining notes are on the crystal's structure and ground state.", "Its volume ends 6% smaller than in the measured structure from which it began. The calculation leaves out thermal and zero-point expansion.", "The magnetic order is undecided, since the lowest states are too close to rank with confidence."]}, "run_times": {"this_calculation": ["r²SCAN single point with force-theorem magnetic anisotropy, stopped by an error (46 atoms, 18 k-points, spin-polarised): 52 s on 16 vCPUs (AMD EPYC).", "r²SCAN single point (46 atoms, 18 k-points, spin-polarised): 41 s on 16 vCPUs (AMD EPYC).", "pymatgen, Ewald sums of magnetic dipoles: 1 s on 4 vCPUs (AMD EPYC).", "Together these used 25 vCPU-minutes."]}}